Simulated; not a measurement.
{"formula": "LaPd2", "space_group": "Cmcm", "property": "optical response and colour of a metal", "method": {"name": "r²SCAN", "program": "dft", "known_error": "In our tests on 21 metals, its reflectance near 633 nm missed the measured one by 4 percentage points in the median, but by 19 to 28 in copper, TiN and AuAl₂, and in an earlier test by 38 in VN."}, "notes": ["The spectrum is that of independent particles, without local fields or spin–orbit coupling. The free electrons' damping isn't calculated, but taken as 0.1 eV. The transitions between bands are smeared by 0.1 eV, and their lifetimes, which would smooth peaks and dips, are left out.", "A reflectance is a flat surface's at normal incidence, and the colour is that of its mirror reflection in daylight. They and ε are means over polarisations. The film is free-standing and has that mean ε, and the sunlight is AM1.5G. The sphere is far smaller than the wavelength, and a value for a range is a mean over photon energy. The dip is the lowest clear local minimum from 390 to 750 nm, and its place is only rough.", "r²SCAN misplaces the f levels of La, so the transitions from or to them are unreliable.", "The lowest plasmon is taken as the first energy at which ε₁ rises through zero with an ε₂ under 2, or under 5 if that zero is sharp. The strongest peak of energy loss can lie far higher. Over 8 eV ε₁ often grazes zero, so the plasmon can be many eV wide, and another zero could have counted. Its energy hasn't been tested against measurement."], "caution": "The crystal's structure or ground state is in some doubt; see the notes after the results.", "structure": {"cell": {"a": 4.317, "b": 10.148, "c": 5.811}, "sites": [["La", "4c", 0, 0.322, 0.25], ["Pd", "4a", 0, 0, 0], ["Pd", "4c", 0, 0.6093, 0.25]], "relaxed_in": "r²SCAN", "starting_structure": "a calculated one from the Alexandria database"}, "values": {"unscreened_plasma_energy_of_free_electrons_eV": 3.63, "least_unscreened_plasma_energy_over_polarisations_eV": 2.94, "polarisation_of_plasmon_and_onset": "along c", "lowest_plasmon_eV": 9.83, "interband_onset_eV": null, "reflectance_percent": {"450 nm": 48, "550 nm": 44, "633 nm": 45, "650 nm": 45}, "permittivity_at_633_nm": {"ε1": 4.9, "ε2": 15}, "dip_in_reflectance": {"wavelength_nm": 560, "reflectance_percent": 44}, "interband_ε2": {"0.5 eV": 44, "0.75 eV": 37, "1 eV": 24, "1.25 eV": 18, "1.5 eV": 18, "2 eV": 15, "3 eV": 15, "5 eV": 9.5}, "colour_CIELAB": {"L*": 73, "a*": 2, "b*": -3, "C*": 4}, "sunlight_absorbed_by_an_opaque_piece_percent": 48, "daylight_through_a_10_nm_film_percent": 29, "width_of_hyperbolic_range_eV": 0.0, "absorption_of_a_small_sphere_in_water_um2_per_um3": {"400 to 700 nm": 13, "700 to 1350 nm": 7.1}, "mean_interband_ε2_from_800_to_2500_nm": 27}, "ground_state": {"method": "r²SCAN", "program": "dft", "energy_above_hull_meV_per_atom": 22, "magnetic_order": "none"}, "notes_on_the_results": {"notes": ["The free electrons' plasma energy is 3.63 eV (3.6 along a, 2.9 along b and 4.2 along c). The plasmon is given for light polarised along c, where the crystal conducts best. That polarisation's ε₁ first rises through zero at 1.15 eV, but with an ε₂ of 18 that is too damped to count as a plasmon. The lowest zero that is sharp, or has little loss, is the plasmon at 9.83 eV.", "For light polarised along c, the ε₂ of the transitions between bands is already over 1 at 0.3 eV, the lowest energy that is looked at, so no onset is given. A clear window, in which it stays under 1 just above the plasmon, is looked for only where the plasmon lies under 5 eV.", "At 633 nm, depending on the polarisation, it reflects 45% along a, 43% along b and 46% along c, a contrast of 3 points.", "The absorption of a small sphere of it in water has no strong, clear peak between 0.5 and 5 eV, but rises to 56 μm² per μm³ by 5 eV. The sphere's plasmon needs ε₁ near −3.5 and a small ε₂.", "From 2.70 eV to 3.75 eV, ε₁ is negative for one polarisation and positive for another, and that is the widest of several such stretches. But to count as hyperbolic it has to be larger in size than ε₂ in both, and no such range is 0.05 eV wide. Within that stretch it comes nearest at 3.50 eV, where ε is −0.84 + 12i along a, 5.8 + 20i along b and −3.8 + 13i along c.", "The remaining notes are on the crystal's structure and ground state.", "Learned potentials relaxed some other structures of this formula and put them higher, and DFT didn't calculate them, so one may still be lower."]}, "run_times": {"this_property": ["r²SCAN single point with independent-particle optics (6 atoms, 480 k-points, 240-point k-mesh for the optics, 129 bands, k·p interpolation between the k-points): 2.0 min on 4 vCPUs (AMD EPYC)."]}}